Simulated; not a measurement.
{"formula": "BaSrIn2Ge2", "space_group": "P-3m1", "property": "plasma frequency and Fermi velocity", "method": {"name": "r²SCAN", "program": "The DFT code and BoltzTraP2 26.3.1", "known_error": "In our tests on 28 metals, its plasma frequencies missed the measured ones by 13% in the median and were mostly too high, most of all in the magnets Fe and FeSn, at 1.7 and 2.6 times the measured."}, "notes": ["BoltzTraP2 interpolated the bands from 352 irreducible k-points. The sums over the Fermi surface are at 300 K, without spin–orbit coupling. The plasma frequency is Drude's, unscreened. All electrons are taken to have one mean free path λ, which isn't calculated. Correlations that make electrons heavier are left out."], "values": {"plasma_frequency_eV": 3.36, "rms_fermi_velocity_1e5_m_per_s": 5.84, "resistivity_times_mean_free_path_1e-16_ohm_m2": 26.1, "lowest_plasma_frequency_eV": 3.32, "highest_plasma_frequency_eV": 3.38, "resistivity_times_mean_free_path_along_best_axis_1e-16_ohm_m2": 25.8, "resistivity_times_mean_free_path_along_worst_axis_1e-16_ohm_m2": 26.8}, "structure": {"cell": {"a": 4.539, "c": 10.147}, "sites": [["Ba", "1a", 0, 0, 0], ["Sr", "1b", 0, 0, 0.5], ["In", "2d", "1/3", "2/3", 0.2341], ["Ge", "2d", "1/3", "2/3", 0.7009]], "relaxed_in": "r²SCAN", "starting_structure": "a calculated one from the Alexandria database"}, "ground_state": {"method": "r²SCAN", "program": "dft", "energy_above_hull_meV_per_atom": 41, "magnetic_order": "none"}, "notes_on_the_results": {"notes": ["The plasma frequency is 3.38 eV in the ab plane and 3.32 along c, with a root mean square of 3.36. On their own k-mesh, these sums have 0.38 states per eV and atom at the Fermi level.", "The resistivity times λ is 25.8 × 10⁻¹⁶ Ω m² in the ab plane and 26.8 along c, with a harmonic mean of 26.1."]}, "run_times": {"this_property": ["r²SCAN single point with band energies, 2 runs (6 atoms, 243 k-points): 11 s (bands at 58 k-points) and 15 s (bands at 119 k-points) on 4 vCPUs (AMD EPYC).", "r²SCAN single point with band energies, 3 runs (6 atoms, 243 k-points): from 9 s (bands at 352 k-points) to 12 s (bands at 320 k-points) on 16 vCPUs (AMD EPYC), summing to 31 s.", "BoltzTraP2, band interpolation and Boltzmann transport, 3 runs (6 atoms, 5 bands): from 4 s (58 irreducible k-points) to 4 s (352 irreducible k-points) on 4 vCPUs (AMD EPYC), summing to 12 s.", "Together these used 11 vCPU-minutes."]}}